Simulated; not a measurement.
{"formula": "BaZnAl2", "space_group": "R3m", "property": "electric field gradients and quadrupole couplings", "method": {"name": "r²SCAN", "program": "dft", "known_error": "In our tests on 74 crystals, 83 quadrupole couplings of various elements lay typically 10% from the measured ones, and within 25% four times in five, though small ones can be far off."}, "notes": ["The gradients are for atoms at rest. Vzz is the tensor's principal value of largest size. A coupling is the size of eQVzz/h, for the isotope's tabulated quadrupole moment Q (Stone, IAEA, INDC(NDS)-0833, 2021). A site's number counts its element's sites in the structure's order."], "caution": "Some of these results are doubtful; see the notes after them.", "values": {"sites": {"Ba": {"Vzz_1e21_V_per_m2": -4.74, "asymmetry": 0.0, "isotope": "137Ba", "quadrupole_coupling_size_MHz": 27.1, "highest_NQR_line_MHz": 13.5}, "Zn": {"Vzz_1e21_V_per_m2": 3.73, "asymmetry": 0.0, "isotope": "67Zn", "quadrupole_coupling_size_MHz": 11.0, "highest_NQR_line_MHz": 3.3}, "Al1": {"Vzz_1e21_V_per_m2": 1.13, "asymmetry": 0.0, "Vzz_axis": "along c", "isotope": "27Al", "quadrupole_coupling_size_MHz": 4.01, "highest_NQR_line_MHz": 1.2}, "Al2": {"Vzz_1e21_V_per_m2": -0.08, "asymmetry": 0.0, "Vzz_axis": "along c", "isotope": "27Al", "quadrupole_coupling_size_MHz": 0.276, "highest_NQR_line_MHz": 0.083}}}, "structure": {"cell": {"a": 4.404, "c": 18.623}, "sites": [["Ba", "3a", 0, 0, 0], ["Zn", "3a", 0, 0, 0.1954], ["Al", "3a", 0, 0, 0.5183], ["Al", "3a", 0, 0, 0.7942]], "relaxed_in": "r²SCAN", "starting_structure": "a calculated one from the Alexandria database"}, "ground_state": {"method": "r²SCAN", "program": "dft", "energy_above_hull_meV_per_atom": 91, "magnetic_order": "none"}, "notes_on_the_results": {"notes": ["By Löwdin's projections, Al1's p orbital along the axis of Vzz holds 0.90 electrons, and the two across it 0.90 each on average; Al2's p orbital along the axis of Vzz holds 0.78 electrons, and the two across it 0.76 each on average. These counts move charge from anions to cations, so they compare only between sites with like neighbours, and to about 0.03 electron. In our tests an imbalance of under 0.2 electron followed the gradient poorly.", "At Ba and Zn, a coarser mesh of k-points may change the gradient by up to a quarter, or by 0.04 × 10²¹ V/m² where it is small."]}, "run_times": {"this_property": ["r²SCAN single point with electric field gradients (4 atoms, 10,584 k-points): 28 s on 16 vCPUs (Intel Xeon).", "r²SCAN single point with electric field gradients (4 atoms, 4,000 k-points): 42 s on 4 vCPUs (Intel Xeon).", "r²SCAN single point (4 atoms, 2,646 k-points): 38 s on 4 vCPUs (Intel Xeon).", "Together these used 13 vCPU-minutes."]}}